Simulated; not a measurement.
{"property": "capture of carriers at a defect's level", "host": "diamond", "formula": "C", "space_group": "Fd-3m", "defect": "Be on a site of C next to N on a site of C", "symbol": "Be_C–N_C", "level": "(0/-1)", "series": ["Capture at the levels of Be_C–N_C in diamond", "Capture at the (0/-1) level of Be_C in diamond, alone and with a neighbouring defect", "Capture at the (0/-1) level of N_C in diamond, alone and with a neighbouring defect"], "method": "Every value is calculated by DFT, and not measured, in our plane-wave PAW DFT code. Each is under its method's name: the screened hybrid HSE06; DD-r²SCAN, which is r²SCAN with a share of 1/ε∞ = 0.173 of unscreened exact exchange; the middle-range hybrid HISS; or plain r²SCAN, whose gap is too narrow. The cell has 216 sites, on r²SCAN's lattice, with a shifted 2×2×2 k-mesh and smooth cutoffs centred on 480 eV (HSE06 and HISS) and 510 eV (DD-r²SCAN and r²SCAN). Each charge's start came from a search of many sites, shapes and spins in r²SCAN and HSE06, on an earlier build. HSE06 relaxed those starts. To find two states that a downhill path joins, one charge's structure is then given the other charge and relaxed. Each method relaxed both states at those spins, and followed each along the line through the minima, with closed shells kept unpolarised. Lower electronic states were searched for at both minima's structures, and not at the other points. The points take a looser SCF tolerance than the default, which moved a test's energy by under 0.2 meV. Where the carrier leaves its orbital on the defect, the difference of the two curves is extended as a straight line. Levels have Kumagai and Oba's correction (Phys. Rev. B 89, 195205), and count from that method's own band edges. Cross-sections follow Alkauskas, Yan and Van de Walle (Phys. Rev. B 90, 075202), on each method's anharmonic curves. All take HSE06's electron–phonon coupling with the bands within 26 meV of the edge, uncorrected for the cell's charge, and a point charge's Sommerfeld factor at HSE06's harmonic mean mass. That analysis is by our own code. There is no spin–orbit coupling, dispersion term, vibrational entropy or narrowing of the gap by vibrations.", "lab_check": {"result": "This kind missed most of the marks that were set before it was compared with measurements. Only its levels passed. The figures are HSE06's, mostly for Si, Ge and GaN, and no gate oxide or silicon nitride was checked.", "levels": "Passed in HSE06 and DD-r²SCAN, and missed in the other two. 55 of 57 were found, and missed by 0.13 eV on average (10% of the gap), and by up to 0.67. DD-r²SCAN's missed by 0.13, HISS's by 0.18 and r²SCAN's by 0.28. Differences within a host missed by 0.14 eV, which is 90% of their mean size, though those over 0.2 eV had the right sign in 93% of pairs. The only three in oxides (Ga₂O₃ and ZnO) were all about 0.4 eV too shallow (34 to 71% of their depth). HSE06's gaps of GaN and AlN are 8% too narrow, and the other hybrids' 5 to 16% too wide. Oxides' gaps may be further off.", "relaxation_energies": "Missed. 20 were too large by 0.17 eV on average (53% of the measured mean), as an offset and not a factor, and the other hybrids' were larger still. In GaN about 0.07 eV of that comes from how the measured ones are defined. Changes within a host were good to 28%, and those over 0.1 eV had the right sign in 96% of pairs. Ten phonon energies were 37% too low, largely as they leave out the ions beyond the cell.", "light": "Missed. All 16 energies were too low, by 0.45 eV on average (17%; DD-r²SCAN's missed by 12% and HISS's by 11%) and by up to 1.3 in ZnO, though changes over 0.2 eV within a host all had the right sign. Ten widths in GaN were within 11% on average, but their order was unreliable.", "cross_sections": "Missed badly. 30 of 44 got a value. The 16 that release under three times their relaxation energy were off by a median factor of 10, and by up to 10⁵. The other 14 were off by a median factor of about 6,000, and by up to 10¹⁰ or more, nearly all too low, as were all 7 at attractive centres.", "barriers": "Missed. The cross-sections' own had a value for only 11, which missed by 0.02 eV on average, or as much as their size. Of the 16 classical barriers on the curves, 8 were under 0.1 eV, and the rest were 0.12 to 2.3 eV. So a high barrier or a small cross-section here doesn't show that the real capture is slow."}, "known_error": "A random sample, of 69 levels of 25 defects, was repeated in HSE06 in a cell about twice as large, at one k-point. In gaps over 2 eV the levels moved by 0.3% of the gap on average, the relaxation energies by 1.5% of their mean and the barriers by 5% of theirs. In narrower gaps those were 1.3%, 7% and 27%, the last mostly in a few cases. Cross-sections typically moved under twofold, but at worst by over 10⁵ (in Ge). By the later, fuller set of those repeats, about one in nine distances between the minima, and one in seven Huang–Rhys factors, moved by 10% or more. Searching 26 crossings in all coordinates changed their barriers by about 20% of their mean, and lowered 5 by over 0.1 eV. In a small cell, VASP's HSE06 repeated 172 sums of the two relaxation energies to 0.3% of their mean in the wider gaps, and to 0.5% in the narrower. In one more it ended in another electronic state, and was 55% higher. A barrier that rests on an extended curve is rough. Searching 61 defects again, with three times the random moves, found a lower state at 7 of their 183 stable charges (4%).", "definitions": "Q is the mass-weighted distance along the straight line from the higher charge's minimum (x = 0) to the lower's (x = 1). A charge's relaxation energy is its energy at the other's structure above its own minimum. Its phonon energy is from the cell's curvature along Q about that minimum, and its Huang–Rhys factor counts the phonons in its relaxation. A barrier on the curves is the least classical energy at which the two states meet, with the carrier at its band's edge. Tunnelling or a crossing off the line can make a real activation energy far lower, and a repulsive centre's field adds to it. Marcus's is (released − λ)²/4λ, for the mean relaxation energy λ, where the two are within twofold. A capture is inverted if it releases more than the final charge's relaxation energy. Light's energies are vertical ones, between the level and that band's edge. They're given where they lie in the gap and both charges keep the carrier on the defect, and don't show that it glows. A width is at half height, for a Gaussian. It takes one vibration along the line for all those in the cell, and so is narrower than they would give wherever soft and stiff ones both take part. A cross-section is for direct capture by many phonons alone, into one final structure, and is the coefficient over √(3kT/m), with the density-of-states mass. It leaves out capture through excited or hydrogen-like states, other vibrations, Auger capture and light, so a real one can be far larger. The carrier is taken to be in its band, though many oxides trap holes by themselves. A host's atom between the sites, with an empty site beside it, has sometimes just swung aside by about 1 Å, with its bonds whole. A small v is a vacancy.", "notes_with_values_in_HSE06_unless_they_name_another_method": ["Some of these results are doubtful; see the notes after them."], "band_gap_eV": {"HSE06": 5.3, "DD-r²SCAN": 5.59, "HISS": 6.02, "r²SCAN": 4.36}, "level_above_valence_band_eV": {"HSE06": 1.25, "DD-r²SCAN": 1.38, "HISS": 1.54, "r²SCAN": 0.88}, "distance_between_the_minima_u½Å": {"HSE06": 0.45, "DD-r²SCAN": 0.46, "HISS": 0.49, "r²SCAN": 0.41}, "longest_move_of_an_atom_Å": {"HSE06": 0.09, "DD-r²SCAN": 0.09, "HISS": 0.1, "r²SCAN": 0.08}, "states": [{"charge": 0, "net_spin_μB": 1, "structure_in_HSE06": "One Be lies on a 4-fold site of C, with 1 N at 1.61 Å and 3 C at 1.64 to 1.78 Å. Those two atoms are 1.61 Å apart.", "relaxation_energy_eV": {"HSE06": 0.29, "DD-r²SCAN": 0.3, "HISS": 0.37, "r²SCAN": 0.17}, "phonon_energy_meV": {"HSE06": 106, "DD-r²SCAN": 107, "HISS": 110, "r²SCAN": 102}, "Huang_Rhys_factor": {"HSE06": 2.7, "DD-r²SCAN": 2.8, "HISS": 3.4, "r²SCAN": 1.7}}, {"charge": -1, "net_spin_μB": 0, "structure_in_HSE06": "One Be lies on a 4-fold site of C, with 3 C at 1.64 Å and 1 N at 1.65 Å. One N lies on a 4-fold site of C, with 3 C at 1.50 Å and 1 Be at 1.65 Å. Those two atoms are 1.65 Å apart.", "relaxation_energy_eV": {"HSE06": 0.34, "DD-r²SCAN": 0.36, "HISS": 0.44, "r²SCAN": 0.26}, "phonon_energy_meV": {"HSE06": 124, "DD-r²SCAN": 127, "HISS": 133, "r²SCAN": 120}, "Huang_Rhys_factor": {"HSE06": 2.7, "DD-r²SCAN": 2.8, "HISS": 3.3, "r²SCAN": 2.2}}], "electron_capture": {"reaction": "Be_C–N_C(0) + e⁻ → Be_C–N_C(-1)", "centre": "neutral", "energy_released_eV": {"HSE06": 4.05, "DD-r²SCAN": 4.21, "HISS": 4.48, "r²SCAN": 3.47}, "barrier_on_the_curves_eV": {"HSE06": "over 2.5", "DD-r²SCAN": "over 2.5", "HISS": "over 2.5", "r²SCAN": "over 2.5"}, "Marcus's_barrier_eV": {"HSE06": "over 2.5", "DD-r²SCAN": "over 2.5", "HISS": "over 2.5", "r²SCAN": "over 2.5"}, "emitted_light_eV": {"HSE06": 3.71, "DD-r²SCAN": 3.85, "HISS": 4.04, "r²SCAN": 3.21}, "its_width_at_0_K_eV": {"HSE06": 0.47, "DD-r²SCAN": 0.5, "HISS": 0.55, "r²SCAN": 0.42}, "absorbed_light_that_frees_the_carrier_eV": {"HSE06": 4.34, "DD-r²SCAN": 4.51, "HISS": 4.85, "r²SCAN": 3.65}, "doubts_on_the_cross_section": "In HSE06 the capture releases over three times its relaxation energy, where one vibration gives far too little, and other routes usually take over. The coupling is that of one of several orbitals of nearly the same energy, so the carrier's own may differ.", "direct_multiphonon_cross_section_at_300_K_cm²": {"HSE06": "under 1e-24", "DD-r²SCAN": "under 1e-24", "HISS": "under 1e-24", "r²SCAN": "under 1e-24"}, "in_HSE06": {"coupling_eV_per_u½Å": 0.021, "coupling_taken_at": "Be_C–N_C(-1)", "Sommerfeld_factor_at_300_K": 1.0}}, "hole_capture": {"reaction": "Be_C–N_C(-1) + h⁺ → Be_C–N_C(0)", "centre": "attractive", "energy_released_eV": {"HSE06": 1.25, "DD-r²SCAN": 1.38, "HISS": 1.54, "r²SCAN": 0.88}, "barrier_rests_on_an_extended_curve_in": "HSE06, DD-r²SCAN, HISS and r²SCAN", "Marcus's_barrier_eV": {"HSE06": 0.7, "DD-r²SCAN": 0.83, "HISS": 0.79, "r²SCAN": 0.51}, "emitted_light_eV": {"HSE06": 0.96, "DD-r²SCAN": 1.08, "HISS": 1.17, "r²SCAN": 0.71}, "its_width_at_0_K_eV": {"HSE06": 0.4, "DD-r²SCAN": 0.41, "HISS": 0.47}, "absorbed_light_that_frees_the_carrier_eV": {"HSE06": 1.58, "DD-r²SCAN": 1.74, "HISS": 1.98, "r²SCAN": 1.15}, "doubts_on_the_cross_section": "In HSE06 the capture releases over three times its relaxation energy, where one vibration gives far too little, and other routes usually take over. An attractive centre often captures much faster through its hydrogen-like states.", "direct_multiphonon_cross_section_at_300_K_cm²": {"HSE06": 4.2e-16, "DD-r²SCAN": 1.4e-16, "HISS": 1.9e-16, "r²SCAN": 2.9e-15}, "its_range_among_the_hybrids_in_decades": 0.5, "in_HSE06": {"coupling_eV_per_u½Å": 0.23, "coupling_taken_at": "Be_C–N_C(0)", "Sommerfeld_factor_at_300_K": 16.0, "coefficient_at_300_K_cm³_per_s": 6.4e-09, "cross_section_cm²": {"150 K": 8.1e-16, "450 K": 3.4e-16}, "its_activation_energy_near_300_K_eV": -0.02}}, "agreement_between_methods": {"the_level_lies": {"in the gap's lower half": "HSE06, DD-r²SCAN, HISS and r²SCAN"}, "the_lower_barrier_on_the_curves_is": {"the hole's": "HSE06, DD-r²SCAN, HISS and r²SCAN"}, "the_electron's_capture_is": {"inverted": "HSE06, DD-r²SCAN, HISS and r²SCAN"}, "the_hole's_capture_is": {"inverted": "HSE06, DD-r²SCAN, HISS and r²SCAN"}, "range_of_λ_among_the_hybrids_as_percent_of_its_mean": 27}, "atoms_in_HSE06": {"orbital_that_takes_the_carrier": "By Löwdin's projections at x = 0.5 and one k-point, which can make like atoms differ, it has 40% on C6 (mostly p), 8% on C5 (mostly p) and 8% on C4 (mostly p), and 10% on the half of the atoms that is furthest from the defect.", "bonds_and_near_distances_that_change_most_Å_from_0_to_-1": ["C6–Be1 1.778 → 1.645", "Be1–N1 1.612 → 1.652", "C9–C11 1.556 → 1.532", "C12–C10 1.556 → 1.532", "C7–C5 1.530 → 1.507", "C8–C4 1.530 → 1.507"], "columns": "atom | place at x = 0, in Å from the defect's middle | move to x = 1, in Å | moments at x = 0 and 1, in μB", "nearest_atoms": ["Be1 | 0.45 -0.45 0.50 | 0.06 -0.06 -0.03 | 0.08 0.00", "N1 | -0.45 0.45 -0.50 | 0.00 0.00 0.01 | 0.01 0.00", "C1 | -1.29 -0.49 -1.32 | 0.01 0.00 0.01 | 0.00 0.00", "C2 | 0.49 1.29 -1.32 | 0.00 -0.01 0.01 | 0.00 0.00", "C3 | -1.28 1.28 0.45 | 0.01 -0.01 0.00 | 0.01 0.00", "C4 | 1.49 0.44 1.40 | -0.03 0.01 0.01 | 0.07 0.00", "C5 | -0.44 -1.49 1.40 | -0.01 0.03 0.01 | 0.07 0.00", "C6 | 1.49 -1.49 -0.49 | -0.04 0.04 0.01 | 0.33 0.00", "C7 | -1.27 -0.53 2.25 | -0.01 0.00 0.01 | 0.02 0.00", "C8 | 0.53 1.27 2.25 | 0.00 0.01 0.01 | 0.02 0.00", "C9 | 2.30 -0.51 -1.30 | 0.01 -0.02 -0.02 | 0.03 0.00", "C10 | 0.51 -2.30 -1.30 | 0.02 -0.01 -0.02 | 0.03 0.00", "C11 | 3.19 -1.41 -2.21 | 0.00 0.01 -0.01 | 0.03 0.00", "C12 | 1.41 -3.19 -2.21 | -0.01 0.00 -0.01 | 0.03 0.00"]}, "curves_in_HSE06": {"columns": "x | Q in u½Å | the cell's energy in eV above its own minimum, of Be_C–N_C(0) | of Be_C–N_C(-1). Brackets mark a point that the curve leaves out, as one charge's electrons are changing their state there or before it, and a dash one that wasn't obtained.", "points": ["-3.45 | -1.55 | 2.576 | 4.930", "-2.45 | -1.10 | 1.376 | 3.210", "-1.54 | -0.69 | 0.579 | 1.888", "-0.71 | -0.32 | 0.130 | 0.923", "0.00 | 0.00 | 0.000 | 0.337", "0.25 | 0.11 | 0.017 | 0.194", "0.50 | 0.22 | 0.069 | 0.088", "0.75 | 0.34 | 0.158 | 0.023", "1.00 | 0.45 | 0.286 | 0.000", "1.63 | 0.73 | (0.366) | 0.156", "2.21 | 0.99 | – | 0.625", "2.77 | 1.24 | – | 1.427", "3.33 | 1.49 | – | 2.631"]}, "host_crystal": {"primitive_cell_Å": ["0.0000 1.7799 -1.7799", "-1.7799 -1.7799 0.0000", "0.0000 1.7799 1.7799"], "supercell_matrix": [[-3, 0, 3], [-3, 0, -3], [-3, -6, -3]], "nearest_image_Å": 10.7, "means_over_directions_in_r²SCAN": {"optical_permittivity": 5.78, "static_permittivity": 5.78}, "masses_of_one_band_and_valley_in_HSE06": {"electron": {"density_of_states": 0.48, "harmonic_mean": 0.37}, "hole": {"density_of_states": 0.61, "harmonic_mean": 0.33}}}, "notes_on_the_results": {"notes_with_values_in_HSE06_unless_they_name_another_method": ["In r²SCAN the carrier changes its orbital on the defect between the minima. The curves keep to one orbital, so barriers beyond that change are less sure."]}, "run_times": ["HSE06 relaxation and search for lower electronic states in our DFT code, 3 runs (216 atoms): 25 to 40 s each on one H100.", "HSE06 in our DFT code: both charges' relaxations, the points of both curves, and the searches for lower electronic states (216 atoms): 262 s on one H100.", "HSE06 relaxation of the perfect supercell, and band edges in the primitive cell, in our DFT code (216 atoms): 11 s on one H200.", "HSE06 electron–phonon couplings with the band edges in our DFT code (216 atoms): 142 s on one H100.", "DD-r²SCAN in our DFT code: both charges' relaxations, the points of both curves, and the searches for lower electronic states (216 atoms): 436 s on one H100.", "DD-r²SCAN relaxation of the perfect supercell, and band edges in the primitive cell, in our DFT code (216 atoms): 16 s on one H200.", "HISS in our DFT code: both charges' relaxations, the points of both curves, and the searches for lower electronic states (216 atoms): 298 s on one H100.", "HISS relaxation of the perfect supercell, and band edges in the primitive cell, in our DFT code (216 atoms): 32 s on one H200.", "r²SCAN in our DFT code: both charges' relaxations, the points of both curves, and the searches for lower electronic states (216 atoms): 1,645 s on 32 vCPUs (Intel Xeon 6975P-C).", "r²SCAN relaxation of the perfect supercell, and band edges in the primitive cell, in our DFT code (216 atoms): 22 s on 32 vCPUs (AMD EPYC)."]}